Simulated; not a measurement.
{"formula": "AcSnRuO6", "space_group": "P-31c", "property": "relaxed structure and formation energy", "method": {"name": "r²SCAN", "program": "dft", "known_error": "On oxides and halides in our tests, it missed measured formation enthalpies by 0.07 eV per atom and volumes by 1% on average."}, "notes": ["A learned potential took the relaxation's first steps, and DFT finished it. No distortion of lower symmetry was looked for, except any that an order of spins or orbitals brings, so the crystal may be unstable against one.", "The values with spin–orbit coupling rest on a further run, with no atom moved and the spins started along c. All the others leave it out.", "The hull is built from a list of measured and predicted phases of these elements, in the same method. Most of those were relaxed by a learned potential and then loosely by DFT, which in a few left the potential's cell as it was.", "In our tests the cohesive energies of 22 transition metals missed by 0.4 eV per atom on average, and a compound carries its elements' errors in proportion.", "Our list of phases has no other structure of this formula, so none was compared.", "Actinium has no stable isotope, so this crystal is radioactive.", "Its gap is called direct or indirect in the zone of the magnetic cell, which is twice as large as the crystal's primitive cell and folds its bands.", "The magnetic orders were compared without spin–orbit coupling, which is strong on Ru, and can change which is lowest.", "r²SCAN can choose the wrong magnetic order, or give one to a crystal that really has none."], "caution": "Some of these results are doubtful; see the notes after them.", "structure": {"cell": {"a": 5.326, "c": 10.699}, "sites": [["Ac", "2b", 0, 0, 0], ["Sn", "2c", "1/3", "2/3", 0.25], ["Ru", "2d", "2/3", "1/3", 0.25], ["O", "12i", 0.0153, 0.3817, 0.6464]], "relaxed_in": "r²SCAN", "before_relaxation": {"source": "a calculated one from the Alexandria database", "space_group": "P-31c", "cell": {"a": 5.393, "c": 10.731}, "sites": [["Ac", "2b", 0, 0, 0], ["Sn", "2c", "1/3", "2/3", 0.25], ["Ru", "2d", "2/3", "1/3", 0.25], ["O", "12i", 0.0153, 0.3797, 0.6453]]}}, "values": {"formation_energy_eV_per_atom": -2.133, "energy_above_hull_meV_per_atom": 0, "cohesive_energy_eV_per_atom": 5.48, "band_gap_eV": 1.36, "gap_is_direct": false, "least_direct_gap_eV": 1.52, "density_g_per_cm3": 6.86, "volume_Å3_per_atom": 14.6, "magnetic_order": "antiferromagnetic", "kind_of_order_is_decided_in_this_method": true, "net_moment_μB_per_formula_unit": 0.0, "formation_energy_with_spin_orbit_eV_per_atom": -2.13, "band_gap_with_spin_orbit_eV": 1.36, "dimensions_of_bonding": 3, "is_polar": false, "nearest_neighbours_Å": {"Ru–O": 1.96, "Sn–O": 2.07, "Ac–O": 2.54}, "neighbours": {"Ac": "6 O at 2.54 Å [AcO₆ octahedron, angles 86 to 94°]", "Sn": "6 O at 2.07 Å [SnO₆ octahedron, angles 78 to 96°]", "Ru": "6 O at 1.96 Å [RuO₆ octahedron, angles 83 to 96°]", "O": "1 Ru at 1.96 Å, 1 Sn at 2.07 Å (Ru–O–Sn 100°) and 1 Ac at 2.54 Å"}, "shortest_distances_of_other_pairs_Å": {"Sn–Ru": 3.08}, "lowest_mixture_of_other_formulas": [{"formula": "SnO2", "space_group": "P4_2/mnm", "share_of_atoms": 0.333, "formation_energy_eV_per_atom": -1.869, "structure_is_from": "the Materials Project"}, {"formula": "Ac3Ru2O10", "space_group": "C2/m", "share_of_atoms": 0.333, "formation_energy_eV_per_atom": -2.457, "structure_is_by_analogy": true}, {"formula": "Ac4Ru6O19", "space_group": "I23", "share_of_atoms": 0.322, "formation_energy_eV_per_atom": -2.134, "structure_is_by_analogy": true}, {"formula": "O2", "space_group": "C2/m", "share_of_atoms": 0.011, "formation_energy_eV_per_atom": -0.028, "structure_is_from": "the Materials Project"}], "energy_above_that_mixture_meV_per_atom": -3}, "notes_on_the_results": {"notes": ["Through its 6 O, Ac shares corners with 6 Sn and 6 Ru. Through its 6 O, Sn shares edges with 3 Ru, and corners with 6 Ac. Through its 6 O, Ru shares edges with 3 Sn, and corners with 6 Ac.", "The formation energy is relative to fcc Ac, grey Sn, hcp Ru and O₂ molecules.", "Without a U, the gap in r²SCAN of a compound with moments on an open d shell can be several times too narrow."]}, "run_times": {"relaxation_and_ground_state": ["The learned potential PET-MAD, first guess at the structure, which DFT may not use (18 atoms): 18 s on 4 vCPUs (AMD EPYC).", "r²SCAN single point, 6 runs (18 atoms): from 10 s (75 k-points, light settings) to 61 s (75 k-points, spin-polarised, light settings) on 4 vCPUs, summing to 2.7 min.", "r²SCAN single point, 7 runs (spin-polarised): from 18 s (36 atoms, 54 k-points, light settings) to 2.5 min (36 atoms, 96 k-points) on 16 vCPUs, summing to 7.4 min.", "r²SCAN relaxation, 2 runs (spin-polarised): 99 s (18 atoms, 75 k-points, 8 steps) and 11 min (36 atoms, 96 k-points, 5 steps) on 16 vCPUs (Intel Xeon).", "r²SCAN single point with band energies, 3 runs (36 atoms, spin-polarised): from 96 s (12 k-points, bands at 13 k-points) to 4.1 min (96 k-points, bands at 54 k-points) on 16 vCPUs (Intel Xeon), summing to 8.2 min.", "r²SCAN+SOC single point with band energies (36 atoms, 12 k-points, bands at 13 k-points): 14 min on 16 vCPUs (Intel Xeon).", "Together these used 12 vCPU-hours."]}}